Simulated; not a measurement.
{"formula": "Ce3FeAlS7", "space_group": "P6_3", "property": "spontaneous polarisation and its reversal", "method": {"name": "r²SCAN, with a search for a non-polar structure from which the Berry phase could be followed, at 0 K", "program": "The DFT code, with our own scripts for that search", "known_error": "The search can miss a real ferroelectric, as in our tests it did NaNO₂, which reverses by turning its groups."}, "notes": ["The remaining notes are on the crystal's structure and ground state.", "r²SCAN leaves the 4f electron of trivalent Ce at the Fermi level, which can make an insulator a metal. A partly filled 4f shell has several states in r²SCAN, and a calculation can end in one that is up to 0.1 eV per atom above the lowest.", "Beside the open 4f shell of trivalent Ce, Eu or Yb, the gap in r²SCAN usually opens at the 4f levels, and was 4 to 8 times too narrow in our tests on five oxides.", "r²SCAN can choose the wrong magnetic order, or give one to a crystal that really has none."], "caution": "The crystal's structure or ground state is in some doubt; see the notes after the results.", "structure": {"cell": {"a": 10.041, "c": 6.113}, "sites": [["Ce", "6c", 0.1444, 0.3741, 0], ["Fe", "2a", 0, 0, 0.3035], ["Al", "2b", "1/3", "2/3", 0.422], ["S", "2b", "1/3", "2/3", 0.7856], ["S", "6c", 0.0913, 0.2307, 0.5613], ["S", "6c", 0.0983, 0.5778, 0.2759]], "relaxed_in": "r²SCAN", "starting_structure": "a calculated one from the Materials Project"}, "values": {"spontaneous_polarisation_μC_per_cm2": null, "switching_barrier_upper_bound_meV_per_atom": null, "polar_well_depth_upper_bound_meV_per_atom": null, "ideal_switching_field_upper_bound_MV_per_cm": null}, "ground_state": {"method": "r²SCAN", "program": "dft", "energy_above_hull_meV_per_atom": 0, "magnetic_order": "ferrimagnetic"}, "notes_on_the_results": {"notes": ["No polarisation is given. It would be the change from a non-polar structure that lies halfway between the crystal and a copy with its whole polarisation reversed. No such structure was found in the crystal's own cell that the atoms could reach by moving directly, without colliding. A non-polar structure that leads to no such copy may still lie nearby. Each atom is taken straight to a nearby place of its kind in the reversed copy, so routes on which a group turns far, and most on which layers slide, aren't tried. Nor are those in which spins turn over, or electrons hop between atoms.", "The remaining notes are on the crystal's structure and ground state.", "Its opposed Ce and Fe moments are equal, as in an antiferromagnet, and it counts as ferrimagnetic only because the cell that was calculated lacks the symmetry that relates their sites in the structure that is given.", "In its magnetic order, a distortion strains the crystal by up to 0.6% and shifts atoms by up to 0.05 Å, which is averaged out in the structure that is given."]}}